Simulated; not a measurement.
{"formula": "SrAlH5", "space_group": "Pbcm", "property": "lattice thermal conductivity", "of": {"temperature_K": 300}, "method": {"name": "the phonons' Boltzmann equation with three-phonon, four-phonon and isotope scattering, and wave-like tunnelling between branches, on forces from r²SCAN", "program": "The DFT code, phono3py 4.13 and FourPhonon 1.3, with our own scripts for the force constants", "known_error": "In our test of r²SCAN near 300 K on 44 crystals that are bonded in three dimensions, it lay typically 13% above single crystals' measured values and 50% above polycrystals', and one in ten was off by a factor of 2. None of those was a metal or a magnet, or held hydrogen."}, "notes": ["The conductivity is a mean over directions, for the perfect lattice as it is at 0 K, whether or not that survives to this temperature.", "The force constants were fitted to the forces in 50 randomly displaced supercells, with Born charges found by perturbation theory with r²SCAN.", "The strongest bonds set the cubic forces' share, which says little of a loosely held atom.", "The carriers' medians are weighted by the heat that each mode carries, and that of the free path needn't be the product of the other two. These medians follow whichever modes still carry the heat, so more scattering can raise them.", "Branches are counted from the lowest at each wavevector.", "The phonons' mesh has 189 wavevectors, and a listed mode's share of the heat is that of all its equivalent wavevectors together. The modes nearest Γ also stand for the longer waves that the mesh misses, so their shares, and those of the lowest frequencies, depend on the mesh.", "Tunnelling between branches is in the conductivity, and is left out of the shares of the heat and of the medians.", "Hydrogen's zero-point motion is large, and its effect on the force constants is left out. In our test, r²SCAN gave LiH 1.5 times its measured conductivity, and NaH 3 times a pressed pellet's.", "Wavevectors q are in the reciprocal axes of the conventional cell.", "The remaining notes are on the crystal's structure and ground state.", "A real form can lie above another if it is made at high pressure or temperature. DFT can also misrank two forms, as r²SCAN puts rutile above anatase, and hcp Co above bcc.", "The gap in r²SCAN is typically 20 to 30% too narrow, by our tests."], "values": {"conductivity_W_per_m_K": 4.6, "conductivity_by_axis_W_per_m_K": {"a": 3.2, "b": 4.8, "c": 5.9}, "isotopically_pure_conductivity_W_per_m_K": 4.7, "conductivity_in_100_nm_grains_W_per_m_K": 3.2, "conductivity_by_axis_within_one_100_nm_grain_W_per_m_K": {"a": 2.4, "b": 3.0, "c": 4.3}, "frequency_below_which_heat_is_carried_in_100_nm_grains_cm-1": {"50%": 71, "90%": 485}, "percent_of_heat_by_the_lowest_three_branches_in_100_nm_grains": 50, "lattice_thermal_diffusivity_mm2_per_s": 2.6, "isochoric_heat_capacity_MJ_per_m3_K": 1.78, "heat_carriers": {"median_free_path_nm": 37, "median_speed_km_per_s": 2.9, "median_lifetime_ps": 14, "percent_of_heat_capacity_that_carries_half_the_heat": 1.2}, "frequency_below_which_heat_is_carried_cm-1": {"50%": 62, "90%": 232}, "percent_of_heat_by_frequency_cm-1": {"0 to 100": 78, "100 to 200": 7, "200 to 300": 7, "300 to 400": 0, "400 to 500": 2, "500 to 600": 3, "over 600": 3}, "percent_of_heat_by_branch": {"1": 20, "2": 21, "3": 17, "4": 4, "5": 15, "6": 1, "7 to 84": 23}, "modes_that_carry_the_most_heat": [{"branch": 3, "at": "q = (0, 0, 1/7)", "equivalent_wavevectors": 2, "frequency_cm-1": 53, "speed_km_per_s": 4.9, "lifetime_ps": 33, "percent_of_heat": 5.7}, {"branch": 5, "at": "q = (1/9, 1/3, 0)", "equivalent_wavevectors": 4, "frequency_cm-1": 70, "speed_km_per_s": 4.3, "lifetime_ps": 21, "percent_of_heat": 4.3}, {"branch": 5, "at": "q = (0, 1/3, 1/7)", "equivalent_wavevectors": 4, "frequency_cm-1": 71, "speed_km_per_s": 4.5, "lifetime_ps": 15, "percent_of_heat": 3.6}, {"branch": 3, "at": "q = (1/9, 0, 0)", "equivalent_wavevectors": 2, "frequency_cm-1": 38, "speed_km_per_s": 4.6, "lifetime_ps": 26, "percent_of_heat": 3.0}, {"branch": 2, "at": "q = (0, 0, 1/7)", "equivalent_wavevectors": 2, "frequency_cm-1": 32, "speed_km_per_s": 3.1, "lifetime_ps": 42, "percent_of_heat": 2.9}, {"branch": 5, "at": "q = (0, 1/3, 0)", "equivalent_wavevectors": 2, "frequency_cm-1": 60, "speed_km_per_s": 4.0, "lifetime_ps": 25, "percent_of_heat": 2.9}, {"branch": 1, "at": "q = (0, 1/3, 0)", "equivalent_wavevectors": 2, "frequency_cm-1": 29, "speed_km_per_s": 3.1, "lifetime_ps": 36, "percent_of_heat": 2.8}, {"branch": 2, "at": "q = (0, 1/3, 0)", "equivalent_wavevectors": 2, "frequency_cm-1": 29, "speed_km_per_s": 3.1, "lifetime_ps": 36, "percent_of_heat": 2.8}], "heat_capacity_weighted_anharmonic_linewidth_percent_of_frequency": 2.5, "cubic_forces_at_classical_thermal_displacements_percent_of_harmonic": 20, "four_phonon_percent_of_heat_carrying_phonons_scattering": 9, "tunnelling_percent_of_conductivity": 6}, "structure": {"cell": {"a": 4.633, "b": 12.482, "c": 5.023}, "sites": [["Sr", "4d", 0.2227, 0.0966, 0.25], ["Al", "4d", 0.2212, 0.8358, 0.25], ["H", "4c", 0.9527, 0.25, 0], ["H", "4d", 0.0993, 0.4077, 0.25], ["H", "4d", 0.4871, 0.2617, 0.25], ["H", "8e", 0.3185, 0.5785, 0.5022]], "relaxed_in": "r²SCAN", "starting_structure": "a measured one, of the deuterated compound, from the Crystallography Open Database"}, "ground_state": {"method": "r²SCAN", "program": "dft", "energy_above_hull_meV_per_atom": 8, "magnetic_order": "none"}, "notes_on_the_results": {"notes": ["The conductivity would be 10% higher without four-phonon scattering, and 2% lower in the relaxation-time approximation.", "Our own correction for the longest sound waves, which phono3py's mesh samples poorly, gives 18% of the conductivity.", "The grains' walls are taken to scatter every phonon. The conductivity in grains includes 0.29 W/(m K) of tunnelling, which was calculated again with the walls' scattering added to the modes' widths. The values by axis within one grain include tunnelling.", "Tunnelling isn't calculated again for the mean values without four-phonon scattering and with one isotope of each element, but is held at 0.29 W/(m K).", "By the fitted force constants, the lowest optical mode at Γ is 68 cm⁻¹, moving the atoms mostly along c, with 93% of its kinetic energy on Sr; and the lowest mode of the waves that double the cell, at q = (0, 1/2, 0), is 43 cm⁻¹, moving the atoms mostly along a, with 77% of its kinetic energy on Sr and 20% on Al. A mode can be low because its atoms are heavy, so these shares needn't show which atom is held most loosely.", "A separate calculation of its harmonic spectrum, by frozen waves, found no imaginary mode at its own wavevectors.", "The remaining notes are on the crystal's structure and ground state.", "The crystal lies 8 meV per atom above another structure of this formula, one from the Materials Project in space group P2_12_12_1."]}, "run_times": {"this_property": ["Drawing of randomly displaced supercells: 3 s on 4 vCPUs (AMD EPYC).", "r²SCAN single point, 54 runs: from 7 s (84 atoms, 12 k-points) to 22 s (140 atoms, 2×2×2 k-mesh) on 16 vCPUs, summing to 13 min.", "r²SCAN DFPT permittivity and Born charges with their ground state (28 atoms, 32 k-points, further k-points of its own for the field's response): 14 s on 16 vCPUs (AMD EPYC).", "phono3py and FourPhonon, phonon Boltzmann transport with three-phonon scattering and randomly sampled four-phonon processes, after a fit of force constants to given forces (28 atoms, 189 three-phonon q-points): 5.8 min on 16 vCPUs (AMD EPYC).", "Together these used 5.0 vCPU-hours."]}}